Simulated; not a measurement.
{"formula": "Pb8Zn(BO3)6", "space_group": "R-3", "property": "refractive index and optical absorption", "method": {"name": "r²SCAN by independent particles, moved to HSE06's gap, without excitons, local fields, phonons or spin–orbit coupling", "program": "dft", "known_error": "In our tests on 54 crystals with direct gaps over 1.2 eV, it missed the refractive index measured below the gap by 3% on average, while Abbe numbers were about a quarter too high, and absorption near the edge was often only half the measured."}, "notes": ["If p, d or f levels of Pb form a band edge, spin–orbit coupling mixes them, which can brighten a weak or forbidden transition, though not one that parity forbids, and can shrink the spread between polarisations.", "Coordinates of k are in the reciprocal axes of the conventional cell.", "The remaining notes are on the crystal's structure and ground state.", "The gap in r²SCAN is typically 20 to 30% too narrow, by our tests.", "With spin–orbit coupling a gap in r²SCAN is usually too narrow, so it needn't be nearer the real one than the gap without."], "caution": "Some of these results are doubtful; see the notes after them.", "structure": {"cell": {"a": 9.59, "c": 18.251}, "sites": [["Pb", "6c", 0, 0, 0.1907], ["Pb", "18f", 0.0333, 0.2695, 0.5853], ["Zn", "3a", 0, 0, 0], ["B", "18f", 0.0183, 0.6034, 0.5724], ["O", "18f", 0.0081, 0.3999, 0.129], ["O", "18f", 0.03, 0.187, 0.072], ["O", "18f", 0.0663, 0.5596, 0.4138]], "relaxed_in": "r²SCAN", "starting_structure": "a calculated one from the Materials Cloud three-dimensional crystals database, as copied in the data set Massive Atomic Diversity"}, "values": {"refractive_index_at_long_wavelengths": 2.03, "electronic_permittivity": 4.12, "refractive_index_at_589_nm": 2.09, "refractive_index_at_589_nm_by_polarisation": {"across c": 2.12, "along c": 2.03}, "birefringence_at_long_wavelengths": 0.076, "birefringence_at_589_nm": 0.088, "abbe_number": 24, "onset_of_direct_absorption_at_1_per_μm_eV": 4.19, "onset_above_band_gap_eV": 0.18, "onset_of_direct_absorption_at_10_per_μm_eV": 4.25, "direct_absorption_at_589_nm_per_μm": 0, "efficiency_of_an_ideal_solar_cell_0.5_μm_thick_by_direct_absorption_percent": 0.0}, "ground_state": {"method": "r²SCAN", "program": "dft", "energy_above_hull_meV_per_atom": 6, "magnetic_order": "none"}, "notes_on_the_results": {"notes": ["Every transition is moved up by 0.74 eV, which makes the least direct gap 4.19 eV, as in HSE06. The band gap in HSE06 is 4.01 eV, and without phonons nothing is absorbed between the two.", "The transition across r²SCAN's least direct gap, at a point near k = (0.3, 0.27, 0.63), is weak: its Kane energy 2|p|²/m is 0.12 eV, as a mean over polarisations (0.18 across c and 0.00 along c). The first transition at that point whose mean Kane energy is 1 eV or more lies 2.16 eV higher. But absorption is strong just above that gap, so the transition across the least direct gap doesn't describe the edge.", "Some polarisation reaches 1 per μm at 4.19 eV, and at 4.42 eV all of them do, a spread of 0.23 eV. By axis, it is first reached at 4.19 eV across c and 4.42 eV along c.", "Up to 11 eV, the mean ε₂, smoothed by 0.1 eV, has a peak of 5.8 at 7.1 eV.", "Spin–orbit coupling, which is left out, narrows the least direct gap by 0.13 eV, and may move the onsets by as much.", "The onsets share the error of HSE06's gap. In our tests on crystals other than halides to which it gave 4 to 6 eV, HSE06 missed 14 measured band gaps by 0.4 eV on average, nearly always too narrow, and 28 edges of absorption by as much, either way."]}, "run_times": {"this_property": ["HSE06 single point with band energies (33 atoms, 16 k-points, bands at 4 k-points): 42 s on 16 vCPUs (AMD EPYC).", "r²SCAN single point with independent-particle optics, 2 runs (33 atoms, 50 k-points): 13 s (1 k-point for the optics, 53 empty bands) and 2.5 min (102 empty bands, k·p interpolation between the k-points) on 16 vCPUs (AMD EPYC).", "Together these used 54 vCPU-minutes."]}}